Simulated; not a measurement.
{"material": "amorphous SiO₂/largely crystalline HfO₂ with an oxide layer of 75% Ti and 25% In", "family": "dipole layers between amorphous silica and largely crystalline hafnia", "design": {"dopant": "In", "codopant": "Ti", "share": 75}, "added_cations_1e14_per_cm2": {"In": 1.81, "Ti": 5.44}, "method": "Learned potentials made this structure. NEP89 quenched the two films, and PET-MAD relaxed them, and then, with every mass set to 25 u, melted the middle of the stack at 5000 K, held it at 3200 K for 4.5 ps, cooled it to 1400 K in 9 ps and then to 100 K, and relaxed it. r²SCAN at 500 eV (PAW, Γ point, dipole correction) then relaxed it for up to 12 steps, towards 0.12 eV/Å. Atoms tagged 0 stayed where the potentials put them, and those tagged 2 moved as one body. The undoped stacks' and crystalline oxides' values were calculated beforehand in the DFT code, with the same PAW files. A threshold shift is the vacuum step of a blank, which is the same stack with a layer of HfO₂, less this stack's.", "check_against_measurements": "This method missed its check: for six elements, differences between mean shifts were 0.32 V off, where 0.25 was allowed and predicting no change gives 0.44. That supports a large change's direction, and not its size. The other quantities are unchecked. No measured shift was compared for In. Measured with Ti alone, in other stacks: about +0.25 V for 1 nm of its oxide (Maeng et al., Applied Physics Letters 96, 082905, 2010).", "limits": "There is no silicon channel, gate metal or fixed charge, and the layer was put at the interface by hand. The potentials have no explicit long-range electrostatics. PET-MAD's energies favour large dipoles more than r²SCAN's do, so it probably exaggerates differences between layers. The slab's free faces can set its gap. The melt's height is fixed by an assumed volume for each oxide, which the added thickness mostly repeats.", "note": "This is one small glass. Its step scatters from glass to glass by 0.6 to 1.2 V, depending on the layer, so only the mean of many is a prediction. A state's shares are as the DFT code divides it among the atoms, and another division would give other shares.", "zero_of_the_shifts": "The blank only adds HfO₂ to HfO₂, which should shift nothing, yet its vacuum step lies 0.26 ± 0.05 V from that of the stack with no layer, for an unknown cause. So the zero of these shifts is unsure by about that much, and those from the blank were mostly more negative than the measured ones. This layer's mean shift is negative from the blank and positive from the stack with no layer, so the calculation doesn't show which way it moves a threshold.", "threshold_shift_of_all_cells_V": {"mean": -0.133, "standard_error": 0.06, "cells": 127, "mean_from_the_stack_with_no_layer": 0.128}, "r2SCAN": {"vacuum_step_hafnia_less_silica_eV": -1.605, "slab_gap_eV": 3.142, "highest_filled_state_shares": {"O": 0.95, "Si": 0.0, "Hf": 0.05, "Ti": 0.0, "In": 0.0}, "lowest_empty_state_shares": {"O": 0.22, "Si": 0.01, "Hf": 0.01, "Ti": 0.76, "In": 0.0}, "threshold_shift_V": -0.013, "largest_force_left_eV_per_angstrom": 0.643, "dopants": {"In": {"effective_coordination_number": 4.2, "oxygen_bond_angstrom": 2.091, "share_of_its_oxygens_on_Si": 0.7, "share_of_its_oxygens_on_Hf": 0.4}, "Ti": {"effective_coordination_number": 4.11, "oxygen_bond_angstrom": 1.876, "share_of_its_oxygens_on_Si": 0.29, "share_of_its_oxygens_on_Hf": 0.48}}, "Si_O_Si_bridges": 42, "oxygens_on_one_Si": 12, "O_O_bonds": 0}, "structure_from_the_learned_potentials": {"cell_angstrom": [10.5, 10.5, 29.0], "elements": "O O O O Si O Si O O O O O Si O O Si Si Si O Si Si O O O Si O Si O O Si O O O Si O O O O O Si Si O O Si O O O O O Si Si O O O O O O Si Si O Si O O O Si Si O O Si O O Si O O Hf Hf O O O O O O O O O Hf Hf O Hf O Hf Hf Hf Hf O O Hf O Hf O O O O O O O O Hf Hf O Hf Hf Hf O O O Hf O O O O O O Hf O Hf O O O O O O Hf Hf O O O Hf O O O O Hf Hf O Ti O O O O Ti Ti Ti In O O O O Ti In O O O O Ti O O", "tags": "10110000110111101011100100001110110111110001000101110100000011100101001011211212112221121211122221221211121222221122222121121111121221211112221211111111111111111111111", "positions_angstrom": [[4.422, 8.563, 9.849], [8.443, 6.073, 7.833], [5.462, 2.087, 13.116], [5.227, 8.773, 16.379], [9.724, 2.888, 8.314], [2.887, 0.908, 8.019], [4.263, 3.494, 6.987], [10.034, 6.24, 5.823], [0.878, 8.932, 10.127], [2.189, 8.606, 12.465], [4.219, 4.968, 6.32], [8.903, 6.374, 10.392], [3.39, 1.841, 9.328], [6.429, 4.563, 12.174], [2.935, 5.841, 15.115], [7.697, 0.242, 5.844], [1.529, 2.255, 11.938], [8.454, 5.959, 6.2], [8.94, 0.169, 11.658], [4.506, 5.443, 15.195], [5.996, 4.732, 10.521], [3.634, 6.554, 8.182], [2.22, 6.694, 6.017], [10.427, 2.458, 11.662], [1.938, 1.7, 6.932], [7.77, 4.581, 5.61], [6.352, 8.117, 6.104], [4.83, 7.526, 5.959], [7.292, 4.587, 9.569], [5.642, 2.677, 14.738], [7.759, 2.354, 11.709], [3.028, 2.708, 6.231], [8.917, 8.855, 9.022], [8.71, 5.338, 9.217], [8.655, 2.882, 7.127], [9.175, 1.875, 9.488], [5.77, 6.264, 14.547], [5.075, 5.996, 10.268], [2.364, 2.352, 10.501], [9.127, 1.68, 11.106], [7.491, 9.409, 8.487], [9.236, 10.458, 5.401], [0.541, 7.594, 7.918], [1.507, 7.867, 11.228], [6.641, 9.567, 5.372], [3.904, 3.24, 8.579], [10.012, 4.357, 8.949], [6.657, 9.886, 9.778], [6.643, 8.289, 7.687], [3.935, 7.028, 9.69], [6.297, 2.891, 11.955], [2.57, 6.873, 10.515], [7.672, 0.173, 7.478], [8.309, 7.864, 12.424], [0.144, 10.117, 7.685], [0.609, 8.67, 5.517], [5.844, 3.1, 6.816], [0.024, 8.908, 8.766], [0.727, 7.261, 6.318], [7.322, 1.73, 5.292], [9.294, 6.642, 11.943], [1.686, 0.678, 12.315], [0.352, 6.977, 11.871], [1.306, 0.767, 5.76], [0.179, 10.134, 6.055], [5.161, 9.909, 10.382], [0.671, 2.4, 7.733], [9.12, 5.374, 12.887], [3.73, 6.478, 6.584], [7.495, 7.1, 5.558], [4.448, 0.789, 9.96], [7.357, 3.101, 6.198], [8.171, 5.814, 15.996], [6.942, 10.041, 14.29], [7.504, 7.131, 23.28], [1.238, 3.739, 19.547], [10.496, 8.888, 20.068], [8.652, 1.881, 23.708], [7.63, 0.733, 17.577], [8.978, 3.632, 21.895], [10.345, 1.835, 20.045], [7.726, 9.163, 19.629], [3.401, 5.377, 23.705], [1.004, 3.628, 21.702], [0.965, 8.88, 23.66], [6.518, 0.241, 19.558], [9.084, 1.975, 18.422], [8.653, 8.879, 23.708], [6.428, 3.459, 19.576], [6.252, 3.633, 21.695], [4.072, 8.92, 18.249], [1.206, 0.022, 19.566], [1.174, 7.182, 19.586], [7.504, 3.631, 23.281], [3.407, 8.884, 23.704], [6.211, 8.882, 23.649], [4.843, 8.883, 22.175], [0.57, 5.244, 15.958], [10.095, 8.881, 22.186], [3.406, 1.881, 23.704], [2.865, 7.048, 17.703], [3.723, 3.631, 21.887], [3.501, 10.187, 14.203], [7.081, 3.314, 14.803], [1.54, 8.72, 15.865], [3.728, 7.132, 21.895], [5.112, 1.858, 20.046], [4.843, 1.883, 22.174], [7.507, 0.13, 23.281], [0.962, 1.882, 23.663], [10.095, 1.882, 22.187], [2.257, 3.63, 23.285], [3.64, 1.967, 18.072], [2.692, 10.474, 17.866], [8.976, 7.134, 21.89], [6.206, 5.382, 23.652], [2.257, 7.131, 23.285], [6.254, 7.13, 21.693], [1.006, 7.134, 21.701], [2.681, 3.884, 18.056], [3.726, 0.134, 21.888], [2.438, 5.538, 19.867], [2.333, 1.873, 19.593], [2.261, 0.131, 23.286], [0.829, 0.727, 14.853], [6.833, 7.493, 19.766], [7.709, 1.847, 19.934], [10.189, 9.349, 13.67], [8.019, 3.79, 18.307], [0.959, 5.385, 23.653], [0.255, 6.934, 17.751], [8.649, 5.384, 23.704], [4.84, 5.381, 22.177], [4.02, 5.341, 18.508], [6.211, 1.884, 23.648], [5.151, 9.018, 20.044], [10.339, 5.382, 19.922], [9.416, 5.309, 17.557], [5.371, 5.257, 20.036], [8.979, 0.131, 21.895], [1.005, 0.13, 21.706], [6.254, 0.13, 21.695], [6.618, 7.057, 16.632], [10.091, 5.384, 22.18], [7.849, 6.505, 18.368], [1.596, 6.953, 16.325], [5.281, 9.966, 12.003], [0.128, 0.509, 17.79], [10.456, 3.503, 17.95], [2.472, 8.792, 19.62], [5.131, 0.069, 13.709], [1.616, 9.948, 13.581], [6.616, 10.119, 16.332], [1.839, 3.728, 15.138], [1.987, 3.222, 13.141], [5.186, 0.193, 17.998], [5.105, 3.448, 18.091], [5.406, 7.263, 18.382], [8.591, 9.54, 13.078], [7.573, 5.173, 14.091], [5.388, 1.264, 15.452], [7.718, 8.734, 16.477], [2.429, 2.002, 16.367], [5.41, 3.185, 10.618], [1.388, 0.277, 16.421], [5.005, 5.593, 16.718], [4.458, 3.814, 14.85]]}, "structure_after_r2SCAN": {"cell_angstrom": [10.5, 10.5, 29.0], "elements": "O O O O Si O Si O O O O O Si O O Si Si Si O Si Si O O O Si O Si O O Si O O O Si O O O O O Si Si O O Si O O O O O Si Si O O O O O O Si Si O Si O O O Si Si O O Si O O Si O O Hf Hf O O O O O O O O O Hf Hf O Hf O Hf Hf Hf Hf O O Hf O Hf O O O O O O O O Hf Hf O Hf Hf Hf O O O Hf O O O O O O Hf O Hf O O O O O O Hf Hf O O O Hf O O O O Hf Hf O Ti O O O O Ti Ti Ti In O O O O Ti In O O O O Ti O O", "tags": "10110000110111101011100100001110110111110001000101110100000011100101001011211212112221121211122221221211121222221122222121121111121221211112221211111111111111111111111", "positions_angstrom": [[4.478, 8.501, 9.968], [8.443, 6.073, 7.833], [5.613, 2.003, 13.029], [5.804, 9.193, 15.538], [9.724, 2.888, 8.314], [2.887, 0.908, 8.019], [4.263, 3.494, 6.987], [10.034, 6.24, 5.823], [0.913, 8.925, 10.12], [2.473, 8.721, 12.345], [4.219, 4.968, 6.32], [9.384, 6.612, 10.183], [3.44, 1.804, 9.31], [6.416, 4.433, 12.158], [3.489, 6.186, 14.681], [7.697, 0.242, 5.844], [1.648, 2.314, 11.841], [8.454, 5.959, 6.2], [9.163, 0.137, 11.463], [5.022, 5.702, 14.736], [6.083, 4.723, 10.521], [3.634, 6.554, 8.182], [2.22, 6.694, 6.017], [10.532, 2.495, 11.636], [1.938, 1.7, 6.932], [7.77, 4.581, 5.61], [6.352, 8.117, 6.104], [4.83, 7.526, 5.959], [7.477, 4.86, 9.787], [5.912, 2.786, 14.494], [7.91, 2.299, 11.728], [3.028, 2.708, 6.231], [8.916, 8.883, 9.013], [8.875, 5.468, 9.227], [8.655, 2.882, 7.127], [9.195, 1.878, 9.462], [6.296, 6.454, 14.033], [5.061, 5.9, 10.265], [2.405, 2.406, 10.396], [9.266, 1.694, 11.058], [7.491, 9.409, 8.487], [9.236, 10.458, 5.401], [0.541, 7.594, 7.918], [1.643, 7.926, 11.221], [6.641, 9.567, 5.372], [3.904, 3.24, 8.579], [10.012, 4.357, 8.949], [6.657, 9.87, 9.807], [6.643, 8.289, 7.687], [3.965, 6.983, 9.696], [6.413, 2.771, 11.828], [2.589, 6.832, 10.501], [7.672, 0.173, 7.478], [8.503, 7.826, 12.408], [0.144, 10.117, 7.685], [0.609, 8.67, 5.517], [5.844, 3.1, 6.816], [0.024, 8.908, 8.766], [0.727, 7.261, 6.318], [7.322, 1.73, 5.292], [9.531, 6.696, 11.786], [1.835, 0.744, 12.207], [0.54, 7.114, 12.051], [1.306, 0.767, 5.76], [0.179, 10.134, 6.055], [5.195, 9.861, 10.513], [0.671, 2.4, 7.733], [9.273, 5.204, 12.302], [3.73, 6.478, 6.584], [7.495, 7.1, 5.558], [4.42, 0.72, 10.064], [7.357, 3.101, 6.198], [8.74, 5.96, 15.446], [7.538, 10.499, 14.06], [8.544, 7.423, 22.834], [2.117, 4.043, 19.077], [11.487, 9.182, 19.62], [9.692, 2.174, 23.262], [8.601, 1.012, 17.104], [10.018, 3.925, 21.449], [11.339, 2.213, 19.603], [8.658, 9.322, 19.204], [4.442, 5.67, 23.26], [2.044, 3.921, 21.256], [2.005, 9.173, 23.215], [7.536, 0.45, 19.156], [10.051, 2.243, 17.985], [9.693, 9.172, 23.262], [7.333, 3.7, 19.136], [7.293, 3.926, 21.25], [4.881, 9.202, 17.773], [2.21, 0.336, 19.127], [2.058, 7.47, 19.112], [8.544, 3.924, 22.836], [4.448, 9.177, 23.259], [7.252, 9.175, 23.204], [5.884, 9.176, 21.729], [1.091, 5.577, 15.455], [11.136, 9.174, 21.74], [4.447, 2.174, 23.258], [3.527, 7.382, 17.279], [4.764, 3.924, 21.441], [3.611, 10.552, 14.316], [7.394, 3.322, 14.561], [1.994, 8.913, 15.386], [4.768, 7.424, 21.449], [6.142, 2.079, 19.594], [5.883, 2.176, 21.729], [8.547, 0.422, 22.836], [2.003, 2.175, 23.217], [11.135, 2.175, 21.741], [3.297, 3.922, 22.839], [4.405, 2.354, 17.397], [3.635, 10.817, 17.348], [10.016, 7.427, 21.444], [7.247, 5.674, 23.206], [3.297, 7.424, 22.84], [7.294, 7.422, 21.248], [2.046, 7.426, 21.255], [3.488, 4.242, 17.456], [4.767, 0.426, 21.442], [3.375, 5.794, 19.424], [3.293, 2.221, 19.057], [3.302, 0.423, 22.841], [1.058, 0.91, 14.695], [7.604, 7.725, 19.243], [8.695, 2.108, 19.479], [10.421, 9.444, 13.503], [8.85, 4.016, 17.804], [2.0, 5.678, 23.208], [0.958, 7.138, 17.375], [9.69, 5.676, 23.259], [5.881, 5.673, 21.731], [4.88, 5.627, 18.086], [7.251, 2.176, 23.203], [6.078, 9.222, 19.6], [11.312, 5.675, 19.57], [10.087, 5.569, 17.008], [6.366, 5.611, 19.547], [10.02, 0.424, 21.45], [2.046, 0.423, 21.26], [7.295, 0.423, 21.249], [7.268, 7.26, 16.021], [11.131, 5.677, 21.735], [8.555, 6.728, 17.789], [2.212, 7.224, 15.916], [5.426, 9.873, 12.165], [1.046, 0.757, 17.48], [11.301, 3.833, 17.486], [3.425, 9.116, 19.174], [5.321, -0.102, 13.936], [1.718, 9.979, 13.449], [7.494, 10.458, 16.008], [2.358, 4.052, 14.809], [2.217, 3.355, 12.914], [6.281, 0.198, 17.561], [5.896, 3.768, 17.722], [6.171, 7.587, 17.759], [8.797, 9.589, 12.895], [7.94, 5.083, 13.73], [5.629, 1.569, 15.498], [8.375, 8.928, 16.124], [2.912, 2.343, 15.913], [5.671, 3.114, 10.415], [2.168, 0.606, 15.933], [5.625, 5.859, 16.217], [4.837, 4.041, 14.544]]}, "run_times": ["melt and quench of 2 cells with the learned potential PET-MAD, 64 runs (167 atoms): 2,274 to 6,223 s each on 4 vCPUs (AMD EPYC, Intel Xeon).", "r²SCAN relaxation, 128 runs (167 atoms): 106 to 886 s each on 16 vCPUs (AMD EPYC, Intel Xeon).", "HSE06 single point, 4 runs (167 atoms): 436 to 831 s each on 16 vCPUs (AMD EPYC, Intel Xeon)."]}